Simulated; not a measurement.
{"formula": "LuVO4", "space_group": "I4_1/a", "property": "point defect", "of": {"defect": "Lu vacancy"}, "method": {"name": "HSE06 supercell at one k-point, with the atoms held where r²SCAN left them after a search in PBEsol, and corrected for its size", "program": "VASP 6.6.1, with our DFT code for the band gap and the permittivities, and pydefect 0.10.1 for the correction", "known_error": "This sort of defect wasn't checked systematically, but donors' levels deeper than 0.1 eV were 0.3 eV from measured ones on average, and anion vacancies' 0.5 eV."}, "notes": ["Charges from +3 to −3 were calculated, in a supercell of 60 atoms whose images lie 9.6 Å apart. There, at one mean-value k-point, away from Γ, VASP relaxed 39 defect structures with PBEsol, and then, with r²SCAN, the best at each charge that the defect held. A relaxation stops, often at its first step in the second functional, once it is predicted to gain under 4 meV more in the first or 8 meV in the second, and that gain is counted. One that runs out of steps may have up to 50 meV left. The size correction (after Kumagai and Oba) uses a static permittivity of 12.2 to 17.7 by axis.", "Only the nearest neighbours are listed, so longer bonds may be left out.", "The remaining notes are on the crystal's structure and ground state.", "A real form can lie above another if it is made at high pressure or temperature. DFT can also misrank two forms, as r²SCAN puts rutile above anatase, and hcp Co above bcc.", "In our tests on thirteen oxides of pentavalent V, the gap in r²SCAN was from 13% narrower than the measured one to 30% wider, and more often wider."], "caution": "Some of these results are doubtful; see the notes after them.", "structure": {"origin_choice": 2, "cell": {"a": 4.97, "c": 10.991}, "sites": [["Lu", "4a", 0, 0.25, 0.125], ["V", "4b", 0, 0.25, 0.625], ["O", "16f", 0.1502, 0.006, 0.2938]], "relaxed_in": "r²SCAN", "starting_structure": "a calculated one from the Materials Project"}, "values": {"host_band_gap_eV": 4.17, "stable_charges": [3, 2, 1, -1, -3], "further_charges_may_be_stable": true, "transition_levels": [{"charges": "+3/+2", "above_valence_band_eV": null, "below_conduction_band_eV": null}, {"charges": "+2/+1", "above_valence_band_eV": null, "below_conduction_band_eV": null}, {"charges": "+1/-1", "above_valence_band_eV": 1.48, "below_conduction_band_eV": 2.69}, {"charges": "-1/-3", "above_valence_band_eV": 1.52, "below_conduction_band_eV": 2.65}]}, "ground_state": {"method": "r²SCAN", "program": "our DFT code", "energy_above_hull_meV_per_atom": 21, "magnetic_order": "none"}, "notes_on_the_results": {"notes": ["VASP then ran HSE06 on seven of the defect's structures and on the perfect cell, with the atoms held. Those are the states that were stable in r²SCAN or might become so, and the hybrid hasn't tested any other charge. The valence-band top is the perfect cell's highest level, moved by r²SCAN's step from its k-point to the true top, and the gap of 4.2 eV is HSE06's by our DFT code.", "A hybrid can put a charge's structures and spins in another order than r²SCAN does, and tends to favour bonds between anions. So any other one that r²SCAN had relaxed was to be repeated too, if by r²SCAN's differences of energy it would come within 0.2 eV of being stable in HSE06, or within 0.8 eV where it has more such bonds than r²SCAN's choice. None came so near.", "As the Fermi level rises through the gap, the defect's charge goes from +3 to +2, then +1, then −1, then −3. (+1/−1) lies 1.48 eV above the valence-band top and 2.69 eV below the conduction-band bottom. It takes more than one electron at once (negative U), and there the charge 0 lies 0.57 eV higher. (−1/−3) lies 1.52 eV above the valence-band top and 2.65 eV below the conduction-band bottom. It takes more than one electron at once (negative U), and there the charge −2 lies 0.54 eV higher.", "At a charge of −3, its 8 nearest O (at first 2.30 to 2.34 Å away) move about 0.2 Å outwards. At a charge of −1, one O atom nearby moves 1.0 Å, and then has 1 O at 1.46 Å. At a charge of +1, one O atom nearby moves 2.2 Å, into the empty site, and then has 2 O at 1.45 Å. At a charge of +2, with one unpaired electron and 86% of the atoms' spin on two O, one O atom nearby moves 2.3 Å, into the empty site, and then has 2 O at 1.32 to 1.42 Å. At a charge of +3, one O atom nearby moves 2.2 Å, into the empty site, and then has 2 O at 1.45 Å, while one other O atom moves 1.2 Å, and 5 atoms have between them formed 3 O–O bonds of 1.45 Å.", "At a charge of +2, HSE06 leaves a force of 1.9 eV/Å, net of any in the perfect cell, on an atom, so that state might gain up to some tenths of an eV by relaxing.", "Where this defect's charge is +3, +2 or +1, an atom has left its site, or a carrier lies some way off, so the defect has no clear centre. The size correction's point charge is then put at whichever of several places, among the defect's parts, makes the correction largest. One point charge describes so extended a defect only roughly, so those energies and their levels are less sure.", "At a charge of −1 or above, the vacancy's holes can bond the anions around it in many ways. So further starting structures brought those anions together, or moved one towards the empty site. The most promising new structures, if any, were also relaxed in r²SCAN, and count where it finds them clearly lower. A still lower one isn't ruled out. That near the valence-band top, and at so high a charge, (+3/+2) may not lie in the gap at all, given the error of the correction for the cell's size.", "The study in r²SCAN has these doubts, which the hybrid hasn't tested. With the Fermi level at the valence-band top, V on Lu's site and a distant vacancy of V together may cost less, so there this vacancy may turn into such a pair.", "In the study in r²SCAN, the last hole at a charge of +3 is bound hardly more deeply, if at all, than one that traps itself in the perfect crystal, which gains 0.23 eV with its self-interaction avoided. So it may belong or pass to the host, and that charge may not be stable. In such a compound of V, HSE06's gap may be too wide as well as too narrow, and the levels' depths err with it.", "At one or more charges, the potentials at the distant atoms, on which the correction for the supercell's size is aligned, disagree among themselves. So that correction is unusually uncertain there, and the values that it's likeliest to spoil aren't given.", "The remaining notes are on the crystal's structure and ground state.", "The crystal's relaxation began in space group C2/c with 12 atoms in the primitive cell, and ended within 0.03 Å of the higher symmetry of space group I4_1/a.", "The crystal lies 21 meV per atom above another structure of this formula, a measured one (COD 9013518) in space group I4_1/amd."]}, "run_times": {"this_property": ["Our DFT code, r²SCAN single point (12 atoms, 75 k-points): 6 s on 4 vCPUs (AMD EPYC).", "Our DFT code, HSE06 single point with band energies (12 atoms, 75 k-points, bands at 2 k-points): 39 s on 16 vCPUs (AMD EPYC).", "Our DFT code, r²SCAN single point with band energies (12 atoms, 128 k-points, bands at 4 k-points): 9 s on 4 vCPUs (AMD EPYC).", "Our DFT code, r²SCAN DFPT Γ-point phonons, permittivity and Born charges with their ground state (12 atoms, 128 k-points, further k-points of its own for the field's response): 24 s on 16 vCPUs (AMD EPYC).", "pydefect, finite-size charge corrections, 55 runs: 2 to 5 s each on 4 vCPUs, summing to 2.5 min.", "Its runs, timed or not, include those on the perfect crystal, and the semilocal search for the defect's structures."]}}